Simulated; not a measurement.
{"material": "amorphous Si₀.₆Al₀.₄O₀.₄N₀.₉₃ on 4H-SiC", "family": "amorphous insulators on GaN and silicon carbide", "design": {"channel": "4H-SiC", "host": "Si", "guest": "Al", "share": 0.4, "nitrogen": 0.7}, "what": "one periodic stack of amorphous Si₀.₆Al₀.₄O₀.₄N₀.₉₃ and 4H-SiC(0001), with two interfaces", "formula": "Al22C120H24N58O24Si153", "method": "Quenched from the melt with the learned potential PET-MAD, and partly relaxed in r²SCAN with the channel's inner planes held. The barriers use this stack's line-up, HSE06 edges for the channel, and dielectric-dependent PBE0 edges for the vibrating glass. The channel is two mirrored halves, whose backs are capped with hydrogen and face each other across a gap.", "check_against_measurements": {"summary": "Barriers for holes were compared with 18 photoemission values from three groups, mostly of simple oxides on GaN. A change of insulator within one group's values was 0.63 eV off, against 1.03 eV for predicting no change, but among the metal oxides alone it was hardly better than predicting no change. Barriers for electrons failed the same check (1.6 eV off, no better than no change), and oxynitrides, the interface's own dipole and the other properties are unchecked.", "properties": {"barrier for holes": {"bar": "missed, with an error in a change of 0.63 eV, where 0.5 was allowed and predicting no change gives 1.03", "least_change_taken_as_resolved": "0.65 eV"}}, "failed": {"barrier for electrons": "an error in a change of 1.63 eV, against a bar of 0.50 and 1.60 for predicting no change"}}, "known_limit": "Against 12 measured cases on GaN and SiC, ten of this method's conduction edges were within about 0.8 eV, as often high as low. MgO's was about 3 eV too low, and that of an oxide of Al and Ti 1.5 eV too high. So a change in the barrier for electrons between insulators was no better than predicting none.", "caveats": ["By our own rule, a cell is partly crystallised if its cations' strongest Bragg peak is over half a perfect crystal's. Glassy ones have 0.15 to 0.4 of it, and some lie between.", "The hybrid's gaps of these glasses can miss those of real films by about 2 eV either way. Silica's is 9.9 eV against a measured 8.9 (Afanas'ev and Stesmans, 2000), and MgO's barriers on GaN are 2.3 eV for holes and 0.1 for electrons, against a measured 1.2 and 2.8 (Supardan and colleagues, 2019)."], "quench_ps": 13.8, "partly_crystallised": false, "strongest_bragg_peak_of_the_cations": 0.259, "barriers_ev": {"electrons": 2.132, "holes": -0.2}, "r2scan_gap_at_one_k_point_ev": 0.082, "largest_force_left_ev_angstrom": 0.078, "structure_from_learned_potential": {"lattice_angstrom": [[9.228, 5.328, 0.0], [-9.228, 5.328, 0.0], [0.0, 0.0, 46.961]], "sites_fractional": [["Si", 0.9985, 0.5088, 0.5846], ["Si", 0.1685, 0.8398, 0.5771], ["Si", 0.0081, 0.0119, 0.5855], ["Si", 0.1649, 0.3381, 0.5838], ["Si", 0.3369, 0.6772, 0.584], ["Si", 0.3351, 0.1794, 0.585], ["Si", 0.5028, 0.5073, 0.5832], ["Si", 0.668, 0.8391, 0.5839], ["Si", 0.5063, 0.0095, 0.5854], ["Si", 0.6692, 0.3397, 0.583], ["Si", 0.8305, 0.6711, 0.5825], ["Si", 0.8358, 0.1788, 0.5862], ["C", 0.1669, 0.6716, 0.5699], ["C", 0.3349, 0.0084, 0.5719], ["C", 0.1689, 0.174, 0.57], ["C", 0.3333, 0.5054, 0.5715], ["C", 0.5028, 0.8406, 0.5705], ["C", 0.5018, 0.3386, 0.5702], ["C", 0.667, 0.6734, 0.569], ["C", 0.838, 0.0085, 0.5727], ["C", 0.6708, 0.1745, 0.5698], ["C", 0.8343, 0.5063, 0.5697], ["C", 0.0007, 0.8406, 0.5713], ["C", 0.0021, 0.3425, 0.5711], ["Si", 0.1664, 0.6667, 0.5293], ["Si", 0.3345, 0.0022, 0.5299], ["Si", 0.167, 0.1682, 0.53], ["Si", 0.3333, 0.5007, 0.5304], ["Si", 0.5011, 0.8348, 0.5303], ["Si", 0.5002, 0.3339, 0.53], ["Si", 0.6662, 0.6673, 0.5295], ["Si", 0.8342, 0.0022, 0.5311], ["Si", 0.6679, 0.1679, 0.5302], ["Si", 0.833, 0.5, 0.5297], ["Si", 0.9995, 0.8348, 0.5295], ["Si", 0.9997, 0.3346, 0.5304], ["C", 0.1667, 0.5, 0.5166], ["C", 0.3333, 0.8333, 0.5166], ["C", 0.1667, 1.0, 0.5166], ["C", 0.3333, 0.3333, 0.5166], ["C", 0.5, 0.6667, 0.5166], ["C", 0.5, 0.1667, 0.5166], ["C", 0.6667, 0.5, 0.5166], ["C", 0.8333, 0.8333, 0.5166], ["C", 0.6667, 1.0, 0.5166], ["C", 0.8333, 0.3333, 0.5166], ["C", 0.0, 0.6667, 0.5166], ["C", 0.0, 0.1667, 0.5166], ["Si", 0.1667, 0.5, 0.4763], ["Si", 0.3333, 0.8333, 0.4763], ["Si", 0.1667, 1.0, 0.4763], ["Si", 0.3333, 0.3333, 0.4763], ["Si", 0.5, 0.6667, 0.4763], ["Si", 0.5, 0.1667, 0.4763], ["Si", 0.6667, 0.5, 0.4763], ["Si", 0.8333, 0.8333, 0.4763], ["Si", 0.6667, 1.0, 0.4763], ["Si", 0.8333, 0.3333, 0.4763], ["Si", 0.0, 0.6667, 0.4763], ["Si", 0.0, 0.1667, 0.4763], ["C", 0.1667, 0.6667, 0.4629], ["C", 0.3333, 0.0, 0.4629], ["C", 0.1667, 0.1667, 0.4629], ["C", 0.3333, 0.5, 0.4629], ["C", 0.5, 0.8333, 0.4629], ["C", 0.5, 0.3333, 0.4629], ["C", 0.6667, 0.6667, 0.4629], ["C", 0.8333, 0.0, 0.4629], ["C", 0.6667, 0.1667, 0.4629], ["C", 0.8333, 0.5, 0.4629], ["C", 0.0, 0.8333, 0.4629], ["C", 0.0, 0.3333, 0.4629], ["Si", 0.1667, 0.6667, 0.4227], ["Si", 0.3333, 0.0, 0.4227], ["Si", 0.1667, 0.1667, 0.4227], ["Si", 0.3333, 0.5, 0.4227], ["Si", 0.5, 0.8333, 0.4227], ["Si", 0.5, 0.3333, 0.4227], ["Si", 0.6667, 0.6667, 0.4227], ["Si", 0.8333, 0.0, 0.4227], ["Si", 0.6667, 0.1667, 0.4227], ["Si", 0.8333, 0.5, 0.4227], ["Si", 0.0, 0.8333, 0.4227], ["Si", 0.0, 0.3333, 0.4227], ["C", 1.0, 0.5, 0.4094], ["C", 0.1667, 0.8333, 0.4094], ["C", 0.0, 0.0, 0.4094], ["C", 0.1667, 0.3333, 0.4094], ["C", 0.3333, 0.6667, 0.4094], ["C", 0.3333, 0.1667, 0.4094], ["C", 0.5, 0.5, 0.4094], ["C", 0.6667, 0.8333, 0.4094], ["C", 0.5, 1.0, 0.4094], ["C", 0.6667, 0.3333, 0.4094], ["C", 0.8333, 0.6667, 0.4094], ["C", 0.8333, 0.1667, 0.4094], ["Si", 1.0, 0.5, 0.3691], ["Si", 0.1667, 0.8333, 0.3691], ["Si", 0.0, 0.0, 0.3691], ["Si", 0.1667, 0.3333, 0.3691], ["Si", 0.3333, 0.6667, 0.3691], ["Si", 0.3333, 0.1667, 0.3691], ["Si", 0.5, 0.5, 0.3691], ["Si", 0.6667, 0.8333, 0.3691], ["Si", 0.5, 1.0, 0.3691], ["Si", 0.6667, 0.3333, 0.3691], ["Si", 0.8333, 0.6667, 0.3691], ["Si", 0.8333, 0.1667, 0.3691], ["C", 0.1667, 0.6667, 0.3557], ["C", 0.3333, 0.0, 0.3557], ["C", 0.1667, 0.1667, 0.3557], ["C", 0.3333, 0.5, 0.3557], ["C", 0.5, 0.8333, 0.3557], ["C", 0.5, 0.3333, 0.3557], ["C", 0.6667, 0.6667, 0.3557], ["C", 0.8333, 0.0, 0.3557], ["C", 0.6667, 0.1667, 0.3557], ["C", 0.8333, 0.5, 0.3557], ["C", 0.0, 0.8333, 0.3557], ["C", 0.0, 0.3333, 0.3557], ["H", 0.1667, 0.6667, 0.3329], ["H", 0.3333, 0.0, 0.3329], ["H", 0.1667, 0.1667, 0.3329], ["H", 0.3333, 0.5, 0.3329], ["H", 0.5, 0.8333, 0.3329], ["H", 0.5, 0.3333, 0.3329], ["H", 0.6667, 0.6667, 0.3329], ["H", 0.8333, 0.0, 0.3329], ["H", 0.6667, 0.1667, 0.3329], ["H", 0.8333, 0.5, 0.3329], ["H", 0.0, 0.8333, 0.3329], ["H", 0.0, 0.3333, 0.3329], ["Si", 0.0061, 0.5041, 0.0014], ["Si", 0.1707, 0.835, 0.0005], ["Si", 0.0011, 0.0021, 0.0068], ["Si", 0.1697, 0.3333, 0.9981], ["Si", 0.3373, 0.6689, 0.0001], ["Si", 0.3363, 0.1653, 0.0006], ["Si", 0.4959, 0.4936, 0.0004], ["Si", 0.6707, 0.8386, 0.0003], ["Si", 0.501, 0.9979, 0.0002], ["Si", 0.6714, 0.3302, 0.9983], ["Si", 0.824, 0.6613, 0.0007], ["Si", 0.8387, 0.1725, 0.9994], ["C", 0.172, 0.6712, 0.0143], ["C", 0.3343, 0.0003, 0.014], ["C", 0.17, 0.1686, 0.0134], ["C", 0.3328, 0.4995, 0.0125], ["C", 0.502, 0.833, 0.0137], ["C", 0.5036, 0.3313, 0.0136], ["C", 0.6625, 0.6661, 0.0136], ["C", 0.837, 0.0052, 0.0142], ["C", 0.6696, 0.1657, 0.0127], ["C", 0.8348, 0.5004, 0.0132], ["C", 0.9977, 0.8311, 0.0115], ["C", 0.0051, 0.335, 0.0133], ["Si", 0.1684, 0.6678, 0.0541], ["Si", 0.3341, 0.0002, 0.0539], ["Si", 0.1675, 0.1679, 0.0543], ["Si", 0.333, 0.5002, 0.0534], ["Si", 0.4998, 0.8328, 0.0538], ["Si", 0.5013, 0.3328, 0.0536], ["Si", 0.665, 0.6658, 0.0538], ["Si", 0.8337, 0.0014, 0.0546], ["Si", 0.6672, 0.1671, 0.0532], ["Si", 0.8327, 0.4994, 0.0535], ["Si", 0.9994, 0.8322, 0.0541], ["Si", 0.0012, 0.3337, 0.0535], ["C", 0.1667, 0.5, 0.0669], ["C", 0.3333, 0.8333, 0.0669], ["C", 0.1667, 1.0, 0.0669], ["C", 0.3333, 0.3333, 0.0669], ["C", 0.5, 0.6667, 0.0669], ["C", 0.5, 0.1667, 0.0669], ["C", 0.6667, 0.5, 0.0669], ["C", 0.8333, 0.8333, 0.0669], ["C", 0.6667, 1.0, 0.0669], ["C", 0.8333, 0.3333, 0.0669], ["C", 0.0, 0.6667, 0.0669], ["C", 0.0, 0.1667, 0.0669], ["Si", 0.1667, 0.5, 0.1072], ["Si", 0.3333, 0.8333, 0.1072], ["Si", 0.1667, 1.0, 0.1072], ["Si", 0.3333, 0.3333, 0.1072], ["Si", 0.5, 0.6667, 0.1072], ["Si", 0.5, 0.1667, 0.1072], ["Si", 0.6667, 0.5, 0.1072], ["Si", 0.8333, 0.8333, 0.1072], ["Si", 0.6667, 1.0, 0.1072], ["Si", 0.8333, 0.3333, 0.1072], ["Si", 0.0, 0.6667, 0.1072], ["Si", 0.0, 0.1667, 0.1072], ["C", 0.1667, 0.6667, 0.1207], ["C", 0.3333, 0.0, 0.1207], ["C", 0.1667, 0.1667, 0.1207], ["C", 0.3333, 0.5, 0.1207], ["C", 0.5, 0.8333, 0.1207], ["C", 0.5, 0.3333, 0.1207], ["C", 0.6667, 0.6667, 0.1207], ["C", 0.8333, 0.0, 0.1207], ["C", 0.6667, 0.1667, 0.1207], ["C", 0.8333, 0.5, 0.1207], ["C", 0.0, 0.8333, 0.1207], ["C", 0.0, 0.3333, 0.1207], ["Si", 0.1667, 0.6667, 0.1609], ["Si", 0.3333, 0.0, 0.1609], ["Si", 0.1667, 0.1667, 0.1609], ["Si", 0.3333, 0.5, 0.1609], ["Si", 0.5, 0.8333, 0.1609], ["Si", 0.5, 0.3333, 0.1609], ["Si", 0.6667, 0.6667, 0.1609], ["Si", 0.8333, 0.0, 0.1609], ["Si", 0.6667, 0.1667, 0.1609], ["Si", 0.8333, 0.5, 0.1609], ["Si", 0.0, 0.8333, 0.1609], ["Si", 0.0, 0.3333, 0.1609], ["C", 1.0, 0.5, 0.1741], ["C", 0.1667, 0.8333, 0.1741], ["C", 0.0, 0.0, 0.1741], ["C", 0.1667, 0.3333, 0.1741], ["C", 0.3333, 0.6667, 0.1741], ["C", 0.3333, 0.1667, 0.1741], ["C", 0.5, 0.5, 0.1741], ["C", 0.6667, 0.8333, 0.1741], ["C", 0.5, 1.0, 0.1741], ["C", 0.6667, 0.3333, 0.1741], ["C", 0.8333, 0.6667, 0.1741], ["C", 0.8333, 0.1667, 0.1741], ["Si", 1.0, 0.5, 0.2145], ["Si", 0.1667, 0.8333, 0.2145], ["Si", 0.0, 0.0, 0.2145], ["Si", 0.1667, 0.3333, 0.2145], ["Si", 0.3333, 0.6667, 0.2145], ["Si", 0.3333, 0.1667, 0.2145], ["Si", 0.5, 0.5, 0.2145], ["Si", 0.6667, 0.8333, 0.2145], ["Si", 0.5, 1.0, 0.2145], ["Si", 0.6667, 0.3333, 0.2145], ["Si", 0.8333, 0.6667, 0.2145], ["Si", 0.8333, 0.1667, 0.2145], ["C", 0.1667, 0.6667, 0.2279], ["C", 0.3333, 0.0, 0.2279], ["C", 0.1667, 0.1667, 0.2279], ["C", 0.3333, 0.5, 0.2279], ["C", 0.5, 0.8333, 0.2279], ["C", 0.5, 0.3333, 0.2279], ["C", 0.6667, 0.6667, 0.2279], ["C", 0.8333, 0.0, 0.2279], ["C", 0.6667, 0.1667, 0.2279], ["C", 0.8333, 0.5, 0.2279], ["C", 0.0, 0.8333, 0.2279], ["C", 0.0, 0.3333, 0.2279], ["H", 0.1667, 0.6667, 0.2507], ["H", 0.3333, 0.0, 0.2507], ["H", 0.1667, 0.1667, 0.2507], ["H", 0.3333, 0.5, 0.2507], ["H", 0.5, 0.8333, 0.2507], ["H", 0.5, 0.3333, 0.2507], ["H", 0.6667, 0.6667, 0.2507], ["H", 0.8333, 0.0, 0.2507], ["H", 0.6667, 0.1667, 0.2507], ["H", 0.8333, 0.5, 0.2507], ["H", 0.0, 0.8333, 0.2507], ["H", 0.0, 0.3333, 0.2507], ["N", 0.9543, 0.2774, 0.8239], ["N", 0.9917, 0.3762, 0.7672], ["Al", 0.0154, 0.3431, 0.9485], ["N", 0.2457, 0.0471, 0.8312], ["Si", 0.6218, 0.077, 0.7904], ["Al", 0.7466, 0.8344, 0.7814], ["O", 0.8935, 0.8312, 0.9234], ["N", 0.5222, 0.5139, 0.62], ["N", 0.3638, 0.3163, 0.9113], ["O", 0.7717, 0.7683, 0.8728], ["Al", 0.002, 0.3479, 0.644], ["Si", 0.1379, 0.6606, 0.8098], ["Al", 0.0202, 0.7074, 0.6889], ["N", 0.2955, 0.2435, 0.7208], ["O", 0.4932, 0.2817, 0.8445], ["Si", 0.7289, 0.6447, 0.7466], ["O", 0.9484, 0.6121, 0.8958], ["Si", 0.1629, 0.6719, 0.9524], ["Si", 0.9306, 0.116, 0.8111], ["Al", 0.4353, 0.8629, 0.844], ["N", 0.5048, 0.3593, 0.7703], ["Si", 0.541, 0.4439, 0.8357], ["N", 0.6059, 0.2783, 0.9008], ["Al", 0.1894, 0.6457, 0.6423], ["Al", 0.2037, 0.224, 0.7582], ["Al", 0.744, 0.2806, 0.9272], ["O", 0.2994, 0.513, 0.9001], ["Si", 0.7725, 0.1941, 0.6937], ["N", 0.5383, 0.3685, 0.6698], ["N", 0.6009, 0.6544, 0.7686], ["N", 0.6465, 0.535, 0.718], ["N", 0.8012, 0.7768, 0.8143], ["Si", 0.3401, 0.0036, 0.9519], ["Al", 0.728, 0.7737, 0.9383], ["N", 0.034, 0.5155, 0.966], ["N", 0.4946, 0.0068, 0.7644], ["Si", 0.3229, 0.399, 0.8826], ["N", 0.6701, 0.3495, 0.6219], ["Al", 0.9138, 0.7532, 0.8934], ["O", 0.6862, 0.4853, 0.8161], ["N", 0.7185, 0.2705, 0.7902], ["O", 0.324, 0.6712, 0.963], ["N", 0.8427, 0.5638, 0.6704], ["Si", 0.8711, 0.8619, 0.8443], ["N", 0.9354, 0.2972, 0.6826], ["O", 0.163, 0.4077, 0.7156], ["Si", 0.1465, 0.8642, 0.8379], ["Si", 0.6668, 0.1689, 0.6331], ["Al", 0.2071, 0.0716, 0.6913], ["O", 0.3247, 0.689, 0.6175], ["Si", 0.8424, 0.5313, 0.6349], ["O", 0.0823, 0.4894, 0.867], ["Si", 0.5431, 0.3931, 0.8988], ["Si", 0.5094, 0.0951, 0.8996], ["Al", 0.8718, 0.6497, 0.8039], ["N", 0.9532, 0.5332, 0.8131], ["Si", 0.6698, 0.3984, 0.7829], ["N", 0.813, 0.5553, 0.7661], ["Si", 0.6786, 0.5392, 0.6829], ["N", 0.0345, 0.5771, 0.7139], ["N", 0.1486, 0.1883, 0.6718], ["N", 0.8182, 0.6642, 0.619], ["Al", 0.1387, 0.9848, 0.7925], ["N", 0.3571, 0.0702, 0.6741], ["N", 0.2891, 0.4259, 0.7678], ["O", 0.4486, 0.4876, 0.8156], ["O", 0.6602, 0.6668, 0.6663], ["N", 0.5189, 0.4957, 0.8715], ["Si", 0.544, 0.06, 0.7303], ["N", 0.0954, 0.1377, 0.7956], ["O", 0.1387, 0.3112, 0.6198], ["O", 0.8549, 0.1957, 0.9648], ["N", 0.1837, 0.6718, 0.771], ["N", 0.4846, 0.4607, 0.9636], ["N", 0.184, 0.7775, 0.6652], ["O", 0.5103, 0.7671, 0.8558], ["N", 0.323, 0.1517, 0.9637], ["O", 0.6604, 0.5307, 0.9196], ["Al", 0.886, 0.1604, 0.7498], ["N", 0.9924, 0.5244, 0.6217], ["N", 0.5334, 0.0188, 0.8209], ["Si", 0.4614, 0.4939, 0.78], ["N", 0.0586, 0.8905, 0.7031], ["O", 0.7793, 0.6417, 0.9658], ["N", 0.5194, 0.0308, 0.6201], ["N", 0.7283, 0.1073, 0.725], ["N", 0.4848, 0.9885, 0.9643], ["N", 0.6477, 0.1672, 0.6694], ["N", 0.5557, 0.2195, 0.7183], ["Al", 0.4418, 0.1064, 0.8366], ["Si", 0.0233, 0.9404, 0.7352], ["Si", 0.3182, 0.9038, 0.6837], ["N", 0.1584, 0.4976, 0.6632], ["Si", 0.0246, 0.5151, 0.8966], ["N", 0.178, 0.3234, 0.9606], ["O", 0.4508, 0.0153, 0.8698], ["O", 0.358, 0.0122, 0.9179], ["Si", 0.1557, 0.2589, 0.7059], ["N", 0.3376, 0.2186, 0.6217], ["O", 0.0142, 0.8413, 0.8611], ["Al", 0.9911, 0.5506, 0.7512], ["N", 0.1811, 0.9774, 0.756], ["N", 0.3917, 0.9046, 0.7157], ["N", 0.562, 0.7622, 0.9175], ["Si", 0.3259, 0.3068, 0.9477], ["Si", 0.1702, 0.1854, 0.6363], ["Si", 0.0763, 0.4657, 0.6948], ["N", 0.6824, 0.3459, 0.9612], ["Si", 0.5053, 0.3568, 0.6339], ["Al", 0.1527, 0.1541, 0.8361], ["Al", 0.5839, 0.7066, 0.8794], ["Si", 0.9016, 0.3662, 0.8003], ["Si", 0.6514, 0.4816, 0.9529], ["O", 0.0466, 0.0341, 0.6201], ["N", 0.2006, 0.5322, 0.8136], ["O", 0.6694, 0.8149, 0.6186], ["Si", 0.115, 0.4091, 0.8404], ["N", 0.8364, 0.2053, 0.6225], ["N", 0.8578, 0.8273, 0.7501], ["N", 0.9484, 0.0405, 0.8426], ["O", 0.1897, 0.6511, 0.9186], ["N", 0.031, 0.1269, 0.7337], ["Al", 0.3676, 0.6472, 0.9244], ["N", 0.237, 0.774, 0.8397], ["N", 0.0641, 0.7997, 0.8062], ["Si", 0.1847, 0.4964, 0.7772], ["N", 0.9344, 0.3639, 0.9162], ["N", 0.6919, 0.8702, 0.9656], ["N", 0.2066, 0.3244, 0.8555], ["N", 0.1864, 0.8356, 0.9633], ["Al", 0.295, 0.8721, 0.7526], ["Si", 0.5216, 0.2082, 0.6828], ["Al", 0.4938, 0.3443, 0.7298], ["O", 0.6403, 0.0791, 0.9169], ["Si", 0.6692, 0.6747, 0.6321], ["Al", 0.5991, 0.9342, 0.9418], ["N", 0.7838, 0.0425, 0.7857]]}, "structure_after_r2scan": {"lattice_angstrom": [[9.228, 5.328, 0.0], [-9.228, 5.328, 0.0], [0.0, 0.0, 46.961]], "sites_fractional": [["Si", 0.9979, 0.5098, 0.5839], ["Si", 0.1674, 0.8339, 0.5772], ["Si", 0.0073, 0.0044, 0.5844], ["Si", 0.1638, 0.332, 0.5836], ["Si", 0.3329, 0.6701, 0.5844], ["Si", 0.3346, 0.1729, 0.5839], ["Si", 0.5003, 0.5011, 0.583], ["Si", 0.6649, 0.8328, 0.5842], ["Si", 0.5068, 0.0057, 0.5857], ["Si", 0.6692, 0.3357, 0.5826], ["Si", 0.8282, 0.6668, 0.5826], ["Si", 0.8372, 0.1744, 0.5864], ["C", 0.1677, 0.6685, 0.5689], ["C", 0.3345, 0.0033, 0.5715], ["C", 0.168, 0.1692, 0.5694], ["C", 0.3318, 0.5003, 0.5713], ["C", 0.5004, 0.8356, 0.5709], ["C", 0.5013, 0.3342, 0.5697], ["C", 0.6648, 0.6691, 0.5688], ["C", 0.8365, 0.0031, 0.5729], ["C", 0.6715, 0.1706, 0.5698], ["C", 0.8316, 0.5027, 0.569], ["C", 0.9994, 0.8346, 0.5706], ["C", 0.0019, 0.3399, 0.5714], ["Si", 0.1669, 0.6664, 0.5291], ["Si", 0.3341, 0.0008, 0.53], ["Si", 0.1669, 0.1674, 0.5298], ["Si", 0.333, 0.5, 0.5305], ["Si", 0.5005, 0.8337, 0.5307], ["Si", 0.5002, 0.3334, 0.5299], ["Si", 0.6657, 0.6666, 0.5296], ["Si", 0.8338, 0.0011, 0.5312], ["Si", 0.6684, 0.1674, 0.5303], ["Si", 0.8324, 0.4995, 0.5296], ["Si", 0.9993, 0.8334, 0.5295], ["Si", 0.9997, 0.3343, 0.5308], ["C", 0.1667, 0.5, 0.5166], ["C", 0.3333, 0.8333, 0.5166], ["C", 0.1667, 1.0, 0.5166], ["C", 0.3333, 0.3333, 0.5166], ["C", 0.5, 0.6667, 0.5166], ["C", 0.5, 0.1667, 0.5166], ["C", 0.6667, 0.5, 0.5166], ["C", 0.8333, 0.8333, 0.5166], ["C", 0.6667, 1.0, 0.5166], ["C", 0.8333, 0.3333, 0.5166], ["C", 0.0, 0.6667, 0.5166], ["C", 0.0, 0.1667, 0.5166], ["Si", 0.1667, 0.5, 0.4763], ["Si", 0.3333, 0.8333, 0.4763], ["Si", 0.1667, 1.0, 0.4763], ["Si", 0.3333, 0.3333, 0.4763], ["Si", 0.5, 0.6667, 0.4763], ["Si", 0.5, 0.1667, 0.4763], ["Si", 0.6667, 0.5, 0.4763], ["Si", 0.8333, 0.8333, 0.4763], ["Si", 0.6667, 1.0, 0.4763], ["Si", 0.8333, 0.3333, 0.4763], ["Si", 0.0, 0.6667, 0.4763], ["Si", 0.0, 0.1667, 0.4763], ["C", 0.1667, 0.6667, 0.4629], ["C", 0.3333, 0.0, 0.4629], ["C", 0.1667, 0.1667, 0.4629], ["C", 0.3333, 0.5, 0.4629], ["C", 0.5, 0.8333, 0.4629], ["C", 0.5, 0.3333, 0.4629], ["C", 0.6667, 0.6667, 0.4629], ["C", 0.8333, 0.0, 0.4629], ["C", 0.6667, 0.1667, 0.4629], ["C", 0.8333, 0.5, 0.4629], ["C", 0.0, 0.8333, 0.4629], ["C", 0.0, 0.3333, 0.4629], ["Si", 0.1667, 0.6667, 0.4227], ["Si", 0.3333, 0.0, 0.4227], ["Si", 0.1667, 0.1667, 0.4227], ["Si", 0.3333, 0.5, 0.4227], ["Si", 0.5, 0.8333, 0.4227], ["Si", 0.5, 0.3333, 0.4227], ["Si", 0.6667, 0.6667, 0.4227], ["Si", 0.8333, 0.0, 0.4227], ["Si", 0.6667, 0.1667, 0.4227], ["Si", 0.8333, 0.5, 0.4227], ["Si", 0.0, 0.8333, 0.4227], ["Si", 0.0, 0.3333, 0.4227], ["C", 1.0, 0.5, 0.4094], ["C", 0.1667, 0.8333, 0.4094], ["C", 0.0, 0.0, 0.4094], ["C", 0.1667, 0.3333, 0.4094], ["C", 0.3333, 0.6667, 0.4094], ["C", 0.3333, 0.1667, 0.4094], ["C", 0.5, 0.5, 0.4094], ["C", 0.6667, 0.8333, 0.4094], ["C", 0.5, 1.0, 0.4094], ["C", 0.6667, 0.3333, 0.4094], ["C", 0.8333, 0.6667, 0.4094], ["C", 0.8333, 0.1667, 0.4094], ["Si", 1.0, 0.5, 0.3691], ["Si", 0.1667, 0.8333, 0.3691], ["Si", 0.0, 0.0, 0.3691], ["Si", 0.1667, 0.3333, 0.3691], ["Si", 0.3333, 0.6667, 0.3691], ["Si", 0.3333, 0.1667, 0.3691], ["Si", 0.5, 0.5, 0.3691], ["Si", 0.6667, 0.8333, 0.3691], ["Si", 0.5, 1.0, 0.3691], ["Si", 0.6667, 0.3333, 0.3691], ["Si", 0.8333, 0.6667, 0.3691], ["Si", 0.8333, 0.1667, 0.3691], ["C", 0.1667, 0.6667, 0.3557], ["C", 0.3333, 0.0, 0.3557], ["C", 0.1667, 0.1667, 0.3557], ["C", 0.3333, 0.5, 0.3557], ["C", 0.5, 0.8333, 0.3557], ["C", 0.5, 0.3333, 0.3557], ["C", 0.6667, 0.6667, 0.3557], ["C", 0.8333, 0.0, 0.3557], ["C", 0.6667, 0.1667, 0.3557], ["C", 0.8333, 0.5, 0.3557], ["C", 0.0, 0.8333, 0.3557], ["C", 0.0, 0.3333, 0.3557], ["H", 0.1667, 0.6667, 0.3329], ["H", 0.3333, 0.0, 0.3329], ["H", 0.1667, 0.1667, 0.3329], ["H", 0.3333, 0.5, 0.3329], ["H", 0.5, 0.8333, 0.3329], ["H", 0.5, 0.3333, 0.3329], ["H", 0.6667, 0.6667, 0.3329], ["H", 0.8333, 0.0, 0.3329], ["H", 0.6667, 0.1667, 0.3329], ["H", 0.8333, 0.5, 0.3329], ["H", 0.0, 0.8333, 0.3329], ["H", 0.0, 0.3333, 0.3329], ["Si", 0.0024, 0.4991, 0.0009], ["Si", 0.1664, 0.8294, 0.0], ["Si", 0.9989, 0.9993, 0.0056], ["Si", 0.1664, 0.3287, 0.998], ["Si", 0.3344, 0.6649, 0.9998], ["Si", 0.3328, 0.1605, 0.0006], ["Si", 0.4925, 0.4891, 0.9998], ["Si", 0.6684, 0.835, 0.9998], ["Si", 0.4978, 0.9937, 0.9999], ["Si", 0.6683, 0.3258, 0.9978], ["Si", 0.8204, 0.657, 0.0], ["Si", 0.8347, 0.1674, 0.9995], ["C", 0.1689, 0.6666, 0.0141], ["C", 0.331, 0.9955, 0.014], ["C", 0.1682, 0.1657, 0.0137], ["C", 0.3304, 0.4964, 0.0123], ["C", 0.4995, 0.8294, 0.0135], ["C", 0.501, 0.3277, 0.0135], ["C", 0.6599, 0.6624, 0.0134], ["C", 0.834, 0.0013, 0.0142], ["C", 0.6661, 0.1618, 0.0127], ["C", 0.8322, 0.4969, 0.0129], ["C", 0.9946, 0.8268, 0.0114], ["C", 0.0018, 0.3309, 0.0134], ["Si", 0.1679, 0.6672, 0.0539], ["Si", 0.3334, 0.9993, 0.0538], ["Si", 0.1668, 0.1672, 0.0541], ["Si", 0.3327, 0.4997, 0.0532], ["Si", 0.4995, 0.8321, 0.0535], ["Si", 0.5009, 0.3321, 0.0534], ["Si", 0.6644, 0.6653, 0.0534], ["Si", 0.8336, 0.0009, 0.0543], ["Si", 0.6666, 0.1664, 0.0531], ["Si", 0.8323, 0.4989, 0.0532], ["Si", 0.9987, 0.8318, 0.0537], ["Si", 0.0008, 0.3329, 0.0534], ["C", 0.1667, 0.5, 0.0669], ["C", 0.3333, 0.8333, 0.0669], ["C", 0.1667, 1.0, 0.0669], ["C", 0.3333, 0.3333, 0.0669], ["C", 0.5, 0.6667, 0.0669], ["C", 0.5, 0.1667, 0.0669], ["C", 0.6667, 0.5, 0.0669], ["C", 0.8333, 0.8333, 0.0669], ["C", 0.6667, 1.0, 0.0669], ["C", 0.8333, 0.3333, 0.0669], ["C", 0.0, 0.6667, 0.0669], ["C", 0.0, 0.1667, 0.0669], ["Si", 0.1667, 0.5, 0.1072], ["Si", 0.3333, 0.8333, 0.1072], ["Si", 0.1667, 1.0, 0.1072], ["Si", 0.3333, 0.3333, 0.1072], ["Si", 0.5, 0.6667, 0.1072], ["Si", 0.5, 0.1667, 0.1072], ["Si", 0.6667, 0.5, 0.1072], ["Si", 0.8333, 0.8333, 0.1072], ["Si", 0.6667, 1.0, 0.1072], ["Si", 0.8333, 0.3333, 0.1072], ["Si", 0.0, 0.6667, 0.1072], ["Si", 0.0, 0.1667, 0.1072], ["C", 0.1667, 0.6667, 0.1207], ["C", 0.3333, 0.0, 0.1207], ["C", 0.1667, 0.1667, 0.1207], ["C", 0.3333, 0.5, 0.1207], ["C", 0.5, 0.8333, 0.1207], ["C", 0.5, 0.3333, 0.1207], ["C", 0.6667, 0.6667, 0.1207], ["C", 0.8333, 0.0, 0.1207], ["C", 0.6667, 0.1667, 0.1207], ["C", 0.8333, 0.5, 0.1207], ["C", 0.0, 0.8333, 0.1207], ["C", 0.0, 0.3333, 0.1207], ["Si", 0.1667, 0.6667, 0.1609], ["Si", 0.3333, 0.0, 0.1609], ["Si", 0.1667, 0.1667, 0.1609], ["Si", 0.3333, 0.5, 0.1609], ["Si", 0.5, 0.8333, 0.1609], ["Si", 0.5, 0.3333, 0.1609], ["Si", 0.6667, 0.6667, 0.1609], ["Si", 0.8333, 0.0, 0.1609], ["Si", 0.6667, 0.1667, 0.1609], ["Si", 0.8333, 0.5, 0.1609], ["Si", 0.0, 0.8333, 0.1609], ["Si", 0.0, 0.3333, 0.1609], ["C", 1.0, 0.5, 0.1741], ["C", 0.1667, 0.8333, 0.1741], ["C", 0.0, 0.0, 0.1741], ["C", 0.1667, 0.3333, 0.1741], ["C", 0.3333, 0.6667, 0.1741], ["C", 0.3333, 0.1667, 0.1741], ["C", 0.5, 0.5, 0.1741], ["C", 0.6667, 0.8333, 0.1741], ["C", 0.5, 1.0, 0.1741], ["C", 0.6667, 0.3333, 0.1741], ["C", 0.8333, 0.6667, 0.1741], ["C", 0.8333, 0.1667, 0.1741], ["Si", 1.0, 0.5, 0.2145], ["Si", 0.1667, 0.8333, 0.2145], ["Si", 0.0, 0.0, 0.2145], ["Si", 0.1667, 0.3333, 0.2145], ["Si", 0.3333, 0.6667, 0.2145], ["Si", 0.3333, 0.1667, 0.2145], ["Si", 0.5, 0.5, 0.2145], ["Si", 0.6667, 0.8333, 0.2145], ["Si", 0.5, 1.0, 0.2145], ["Si", 0.6667, 0.3333, 0.2145], ["Si", 0.8333, 0.6667, 0.2145], ["Si", 0.8333, 0.1667, 0.2145], ["C", 0.1667, 0.6667, 0.2279], ["C", 0.3333, 0.0, 0.2279], ["C", 0.1667, 0.1667, 0.2279], ["C", 0.3333, 0.5, 0.2279], ["C", 0.5, 0.8333, 0.2279], ["C", 0.5, 0.3333, 0.2279], ["C", 0.6667, 0.6667, 0.2279], ["C", 0.8333, 0.0, 0.2279], ["C", 0.6667, 0.1667, 0.2279], ["C", 0.8333, 0.5, 0.2279], ["C", 0.0, 0.8333, 0.2279], ["C", 0.0, 0.3333, 0.2279], ["H", 0.1667, 0.6667, 0.2507], ["H", 0.3333, 0.0, 0.2507], ["H", 0.1667, 0.1667, 0.2507], ["H", 0.3333, 0.5, 0.2507], ["H", 0.5, 0.8333, 0.2507], ["H", 0.5, 0.3333, 0.2507], ["H", 0.6667, 0.6667, 0.2507], ["H", 0.8333, 0.0, 0.2507], ["H", 0.6667, 0.1667, 0.2507], ["H", 0.8333, 0.5, 0.2507], ["H", 0.0, 0.8333, 0.2507], ["H", 0.0, 0.3333, 0.2507], ["N", 0.9358, 0.2501, 0.824], ["N", 0.9732, 0.3478, 0.767], ["Al", 0.0073, 0.3324, 0.9485], ["N", 0.2277, 0.0198, 0.8312], ["Si", 0.6035, 0.0504, 0.7909], ["Al", 0.7312, 0.8091, 0.7807], ["O", 0.8844, 0.8178, 0.9217], ["N", 0.5168, 0.501, 0.6196], ["N", 0.3526, 0.3004, 0.9113], ["O", 0.754, 0.7381, 0.8719], ["Al", 0.002, 0.2838, 0.6483], ["Si", 0.1196, 0.6334, 0.8095], ["Al", 0.0063, 0.6856, 0.6892], ["N", 0.2717, 0.2196, 0.7189], ["O", 0.475, 0.2558, 0.8442], ["Si", 0.7116, 0.6179, 0.7462], ["O", 0.9356, 0.5913, 0.8958], ["Si", 0.1576, 0.663, 0.952], ["Si", 0.9137, 0.0892, 0.8113], ["Al", 0.4194, 0.8373, 0.8442], ["N", 0.4864, 0.3338, 0.7694], ["Si", 0.5231, 0.4175, 0.8351], ["N", 0.5957, 0.2615, 0.9], ["Al", 0.1665, 0.6224, 0.6415], ["Al", 0.1859, 0.195, 0.7578], ["Al", 0.7335, 0.2655, 0.9268], ["O", 0.2924, 0.5001, 0.8989], ["Si", 0.766, 0.161, 0.695], ["N", 0.5305, 0.3495, 0.6692], ["N", 0.5843, 0.6288, 0.7682], ["N", 0.6277, 0.5099, 0.7175], ["N", 0.7889, 0.7522, 0.8132], ["Si", 0.3332, 0.9952, 0.9518], ["Al", 0.7227, 0.7668, 0.9377], ["N", 0.0295, 0.5071, 0.9655], ["N", 0.4753, 0.9811, 0.7651], ["Si", 0.3092, 0.3791, 0.8822], ["N", 0.6715, 0.344, 0.6213], ["Al", 0.8979, 0.7298, 0.8927], ["O", 0.6669, 0.4578, 0.8152], ["N", 0.7002, 0.2432, 0.7897], ["O", 0.3191, 0.6642, 0.9625], ["N", 0.8316, 0.5516, 0.6699], ["Si", 0.8547, 0.8348, 0.8437], ["N", 0.9397, 0.24, 0.6881], ["O", 0.1649, 0.3996, 0.7142], ["Si", 0.1313, 0.8368, 0.8377], ["Si", 0.6716, 0.1678, 0.6335], ["Al", 0.2016, 0.0631, 0.6912], ["O", 0.3098, 0.6683, 0.6178], ["Si", 0.8413, 0.5315, 0.6345], ["O", 0.0668, 0.4668, 0.8666], ["Si", 0.5309, 0.3747, 0.8984], ["Si", 0.4986, 0.0783, 0.899], ["Al", 0.8552, 0.6226, 0.8033], ["N", 0.9343, 0.5056, 0.8128], ["Si", 0.651, 0.3711, 0.7823], ["N", 0.7948, 0.5278, 0.7655], ["Si", 0.6658, 0.5203, 0.6827], ["N", 0.0069, 0.5437, 0.7135], ["N", 0.1332, 0.1709, 0.6694], ["N", 0.8084, 0.6591, 0.6188], ["Al", 0.1193, 0.9576, 0.7929], ["N", 0.3487, 0.0519, 0.6733], ["N", 0.2712, 0.3985, 0.767], ["O", 0.43, 0.4598, 0.815], ["O", 0.6464, 0.6489, 0.6665], ["N", 0.5034, 0.4724, 0.8707], ["Si", 0.5238, 0.0369, 0.7312], ["N", 0.0776, 0.1114, 0.7957], ["O", 0.1392, 0.2926, 0.6191], ["O", 0.849, 0.1877, 0.965], ["N", 0.1645, 0.6427, 0.7705], ["N", 0.4782, 0.4515, 0.9631], ["N", 0.1711, 0.7526, 0.6663], ["O", 0.4964, 0.7418, 0.8551], ["N", 0.3168, 0.1431, 0.9637], ["O", 0.6507, 0.5141, 0.9186], ["Al", 0.8652, 0.1319, 0.7509], ["N", 0.994, 0.55, 0.6188], ["N", 0.5184, 0.9939, 0.8215], ["Si", 0.4431, 0.4672, 0.7795], ["N", 0.055, 0.8756, 0.7027], ["O", 0.7712, 0.6329, 0.9651], ["N", 0.5245, 0.0306, 0.6202], ["N", 0.7063, 0.0782, 0.7259], ["N", 0.4787, 0.9813, 0.964], ["N", 0.6578, 0.1685, 0.6701], ["N", 0.5367, 0.1958, 0.7186], ["Al", 0.4243, 0.0802, 0.8367], ["Si", 0.0094, 0.918, 0.735], ["Si", 0.2959, 0.8838, 0.6852], ["N", 0.1145, 0.4643, 0.6616], ["Si", 0.0127, 0.4955, 0.8962], ["N", 0.172, 0.3158, 0.9605], ["O", 0.4356, 0.991, 0.8701], ["O", 0.3483, 0.0009, 0.9178], ["Si", 0.1201, 0.2329, 0.7056], ["N", 0.3395, 0.2059, 0.6205], ["O", 0.9962, 0.8127, 0.8602], ["Al", 0.9705, 0.5208, 0.7514], ["N", 0.1644, 0.9563, 0.7562], ["N", 0.371, 0.8834, 0.7166], ["N", 0.5535, 0.7473, 0.9172], ["Si", 0.3178, 0.2963, 0.9476], ["Si", 0.1732, 0.1663, 0.6351], ["Si", 0.0603, 0.4409, 0.6954], ["N", 0.6769, 0.3378, 0.9607], ["Si", 0.504, 0.3449, 0.6334], ["Al", 0.1357, 0.1274, 0.8363], ["Al", 0.5693, 0.6841, 0.8793], ["Si", 0.8828, 0.3383, 0.8004], ["Si", 0.6443, 0.4721, 0.9522], ["O", 0.0489, 0.0179, 0.6186], ["N", 0.181, 0.5034, 0.8131], ["O", 0.6578, 0.8032, 0.6188], ["Si", 0.0969, 0.3824, 0.8403], ["N", 0.8398, 0.1979, 0.6231], ["N", 0.8404, 0.8012, 0.7485], ["N", 0.9308, 0.0131, 0.8426], ["O", 0.1818, 0.6363, 0.9183], ["N", 0.0104, 0.1009, 0.734], ["Al", 0.3587, 0.6326, 0.9237], ["N", 0.2218, 0.7467, 0.8394], ["N", 0.05, 0.7717, 0.8056], ["Si", 0.1663, 0.4684, 0.7769], ["N", 0.9243, 0.3457, 0.9161], ["N", 0.6874, 0.8634, 0.9649], ["N", 0.1896, 0.2989, 0.8558], ["N", 0.181, 0.8271, 0.9628], ["Al", 0.2773, 0.8474, 0.7534], ["Si", 0.5144, 0.1895, 0.683], ["Al", 0.4703, 0.319, 0.729], ["O", 0.6298, 0.0633, 0.9164], ["Si", 0.6587, 0.6632, 0.6324], ["Al", 0.5889, 0.9213, 0.9415], ["N", 0.7658, 0.0144, 0.7859]]}, "definitions": "The barrier for holes is the channel's valence edge less the insulator's, and that for electrons is the insulator's conduction edge less the channel's. By our own rule, the glass's valence edge passes over one filled level for every 20 anions, which in oxides usually puts it 0.2 to 0.7 eV under the highest, and with nitrogen can put it further. Its conduction edge passes over up to as many empty levels that are spread over fewer than ten atoms.", "run_times": ["r²SCAN and HSE06 on the channel's crystal (8 atoms): 8 s on 16 vCPUs (Intel Xeon).", "melt, quench and vibrations of the glass with PET-MAD, 6 runs (133 atoms): 3,503 to 4,142 s each on 4 vCPUs (AMD EPYC).", "r²SCAN relaxation of the glass in the DFT code, 5 runs (133 atoms): 135 to 203 s each on 16 vCPUs (Intel Xeon).", "levels of the glass in the DFT code, once with HSE06 and twice with dielectric-dependent PBE0, 5 runs (133 atoms): 244 to 558 s each on 16 vCPUs (Intel Xeon).", "r²SCAN relaxation of the glass in the DFT code, with no result: 449 s on 16 vCPUs (Intel Xeon).", "melt and quench of the insulator on the channel with PET-MAD, 10 runs (305 atoms): 1,590 to 4,075 s each on 16 vCPUs (AMD EPYC).", "r²SCAN relaxation of the stack in the DFT code, 10 runs (401 atoms): 188 to 336 s each on 16 vCPUs (Intel Xeon)."]}